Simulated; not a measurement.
{"formula": "CsRbPaBr6", "space_group": "P-31c", "property": "effective masses", "method": {"name": "r²SCAN+rVV10 without spin–orbit coupling or phonons, as the bare bands' conductivity masses, averaged over each edge's carriers at 300 K", "program": "The DFT code and BoltzTraP2 26.3.1"}, "notes": ["A carrier's mass is the harmonic mean over directions.", "The distance to the next band is the least at one k-point, among the states within 0.1 eV of the edge.", "A density-of-states mass is that of one band with both spins which would hold as many carriers.", "The moments are held in their order, which a real crystal may have lost at 300 K. Another order, even of nearly the same energy, can halve or double a heavy mass.", "Values are capped at 50 mₑ. A heavier mass is only rough, and the interpolation's noise can make it far too light.", "In reality an actinide's 5f bands are much changed by spin–orbit coupling and by correlation, which are left out, so the figures for any edge that is made of them are only a rough guide.", "Coordinates of k are in the reciprocal axes of the conventional cell.", "The remaining notes are on the crystal's structure and ground state.", "Few compounds of Pa have been made, so a missing competing phase is likelier than usual.", "A partly filled 5f shell has several states in r²SCAN, and a calculation can end in one that is up to 0.1 eV per atom above the lowest, with another gap and another ranking of the magnetic orders.", "r²SCAN puts the filled 5f levels of protactinium too high and the empty ones too low, so the real gap may be much wider than r²SCAN's, as it was by 1.5 to 2 eV in our tests of three dioxides.", "With spin–orbit coupling a gap in r²SCAN+rVV10 is usually too narrow, so it needn't be nearer the real one than the gap without.", "r²SCAN+rVV10 can choose the wrong magnetic order, or give one to a crystal that really has none."], "caution": "Some of these results are doubtful; see the notes after them.", "structure": {"cell": {"a": 8.647, "c": 11.716}, "sites": [["Cs", "2c", "1/3", "2/3", 0.25], ["Rb", "2b", 0, 0, 0], ["Pa", "2d", "2/3", "1/3", 0.25], ["Br", "12i", 0.072, 0.3946, 0.6141]], "relaxed_in": "r²SCAN+rVV10", "starting_structure": "a calculated one from the Alexandria database"}, "values": {"electron_mass_mₑ": "over 50", "electron_masses_by_direction_mₑ": {"in the ab plane": "over 50", "along c": 42}, "electron_density_of_states_mass_mₑ": 18, "effective_density_of_conduction_states_at_300_K_per_cm3": 1.9e+21, "conduction_bottom_at": "near k = (0.33, 0.33, 0.3)", "distance_to_the_next_conduction_band_of_its_spin_eV": 0.0, "distance_to_the_conduction_bottom_of_the_other_spin_eV": 0.42, "hole_mass_mₑ": "over 50", "hole_masses_by_direction_mₑ": {"in the ab plane": "over 50", "along c": "over 50"}, "hole_density_of_states_mass_mₑ": 20, "effective_density_of_valence_states_at_300_K_per_cm3": 2.2e+21, "valence_top_at": "Γ", "distance_to_the_next_valence_band_of_its_spin_eV": 0.0, "distance_to_the_valence_top_of_the_other_spin_eV": 2.25}, "ground_state": {"method": "r²SCAN+rVV10", "program": "dft", "energy_above_hull_meV_per_atom": 66, "magnetic_order": "ferromagnetic", "kind_of_order_is_decided_in_this_method": false}, "notes_on_the_results": {"notes": ["Electrons, whose edge lies at a point near k = (0.33, 0.33, 0.3): 61 mₑ in the ab plane and 42.0 along c, with a harmonic mean of 53. Their density-of-states mass, that of one band with both spins which would hold as many carriers as all their valleys do, is 18.2 mₑ. At the edge's own wavevector, the next band of its spin lies 0.03 eV higher. Among the states within 0.1 eV of the edge, that vertical distance falls to zero. The other spin's edge lies about 0.42 eV higher.", "The valence band comes within 0.02 eV of its top at a point near k = (0.33, 0.33, 0.3) too.", "Holes, whose edge lies at Γ: 9400 mₑ in the ab plane and 3400 along c, with a harmonic mean of 5900. Their band comes within 0.02 eV of that edge at a point near k = (0.33, 0.33, 0.3), where the gap counts as direct. Their density-of-states mass, that of one band with both spins which would hold as many carriers as all their valleys do, is 19.9 mₑ. At the edge's own wavevector, the next band of its spin lies 0.01 eV lower. Among the states within 0.1 eV of the edge, that vertical distance falls to zero. The other spin's edge lies about 2.25 eV lower.", "The gap of these bands, 1.27 eV, is well under HSE06's, 3.38, so their edges may be other states than the real ones, or have other shapes.", "The interpolation failed our checks on a uniform k-mesh of 81 points, so these masses are from one of 700, with any finer points near the band edges.", "The remaining notes are on the crystal's structure and ground state.", "The ground state's moments on protactinium are the spins alone, without the orbital moments that spin–orbit coupling brings. The real moments on protactinium, and their order, may be quite different, or they may vanish.", "The magnetic order is undecided, since the lowest states are too close to rank with confidence. The spins lie 7.7 Å or more apart and hardly couple, so they would be paramagnetic at all but the lowest temperatures."], "on_the_method": {"known_error": "We have no test on magnets or on bands as narrow as its electrons' and holes', whose masses depend strongly on the functional, and whose real carriers often hop as small polarons."}}, "run_times": {"this_property": ["r²SCAN+rVV10 single point with band energies, 17 runs (18 atoms, 81 k-points, spin-polarised): from 25 s (bands at 16 k-points) to 3.0 min (bands at 320 k-points) on 16 vCPUs (Intel Xeon), summing to 22 min.", "BoltzTraP2, band interpolation and Boltzmann transport, 3 runs (18 atoms, 20 bands): from 3 s (19 irreducible k-points) to 16 s (601 irreducible k-points) on 4 vCPUs (AMD EPYC), summing to 25 s.", "Together these used 5.9 vCPU-hours."]}}